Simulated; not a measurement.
{"formula": "ZrTaMnRu", "space_group": "P4mm", "property": "plasma frequency and Fermi velocity", "method": {"name": "r²SCAN", "program": "The DFT code and BoltzTraP2 26.3.1", "known_error": "In our tests on 28 metals, its plasma frequencies missed the measured ones by 13% in the median and were mostly too high, most of all in the magnets Fe and FeSn, at 1.7 and 2.6 times the measured."}, "notes": ["BoltzTraP2 interpolated the bands from 1903 irreducible k-points. The sums over the Fermi surface are at 300 K, without spin–orbit coupling. The plasma frequency is Drude's, unscreened. All electrons are taken to have one mean free path λ, which isn't calculated. Correlations that make electrons heavier are left out."], "structure": {"cell": {"a": 3.146, "c": 6.364}, "sites": [["Zr", "1a", 0, 0, 0], ["Ta", "1a", 0, 0, 0.4831], ["Mn", "1b", 0.5, 0.5, 0.257], ["Ru", "1b", 0.5, 0.5, 0.7309]], "relaxed_in": "r²SCAN", "starting_structure": "a calculated one from the Alexandria database"}, "values": {"plasma_frequency_eV": 3.57, "rms_fermi_velocity_1e5_m_per_s": 5.56, "resistivity_times_mean_free_path_1e-16_ohm_m2": 23.9, "lowest_plasma_frequency_eV": 3.27, "highest_plasma_frequency_eV": 3.71, "resistivity_times_mean_free_path_along_best_axis_1e-16_ohm_m2": 22.8, "resistivity_times_mean_free_path_along_worst_axis_1e-16_ohm_m2": 26.6}, "ground_state": {"method": "r²SCAN", "program": "dft", "energy_above_hull_meV_per_atom": 96, "magnetic_order": "none"}, "notes_on_the_results": {"notes": ["The plasma frequency is 3.71 eV in the ab plane and 3.27 along c, with a root mean square of 3.57. On their own k-mesh, these sums have 0.25 states per eV and atom at the Fermi level.", "The resistivity times λ is 22.8 × 10⁻¹⁶ Ω m² in the ab plane and 26.6 along c, with a harmonic mean of 23.9."]}, "run_times": {"this_property": ["r²SCAN single point with band energies, 6 runs (4 atoms, 648 k-points): from 12 s (bands at 126 k-points) to 19 s (bands at 320 k-points) on 4 vCPUs (AMD EPYC), summing to 93 s.", "r²SCAN single point with band energies (4 atoms, 648 k-points, bands at 1,903 k-points): 16 s on 16 vCPUs (AMD EPYC).", "BoltzTraP2, band interpolation and Boltzmann transport, 4 runs (4 atoms, 3 bands): from 6 s (126 irreducible k-points) to 24 s (1,903 irreducible k-points) on 4 vCPUs (Intel Xeon), summing to 46 s.", "Together these used 14 vCPU-minutes."]}}